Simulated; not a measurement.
{"molecule": "SnCl2(NEt2)", "what": "The cross section and rate for the ionisation of dichloro(diethylamido)tin by electrons, with its polarisability, in the gas", "formula": "C4H10Cl2NSn", "ligands": {"NEt2": "diethylamido"}, "about": "Each species is calculated as one molecule in vacuum, in its lowest form found. Molecules are chosen to fill series, and some have never been made.", "series": ["The ions of MCl2(NEt2), in the gas", "The ions of SnCl2X, in the gas"], "method": {"structure": "The lowest form found of the neutral, a doublet, from starts that the learned potential OrbMol-v2 proposed. It was relaxed in ωB97X-D3(BJ), in PySCF.", "cross_section": "The binary-encounter-Bethe (BEB) model of Kim and Rudd (Phys. Rev. A 50, 3954), a formula with no fitted constant, on the binding and kinetic energies of Hartree–Fock orbitals from PySCF 2.15.1. Those are in def2-TZVP. The level with the largest share (92%) of the orbital that ωB97X-D3(BJ)'s ion lacks is moved to ωB97M-V's vertical ionisation energy, as is any that lies above that, and the others keep Hartree–Fock's energies, which are often too deep. The rates depend strongly on those levels, so they're rougher than the peak. It's the total over all the ions that a collision gives, but leaves out excitation followed by autoionisation. Orbitals of like energies are listed together. Atoms beyond Ne have that basis uncontracted, and SBKJC core potentials, after Huo and Kim (Chem. Phys. Lett. 319, 576). Ionisation from those cores is left out.", "on_G₀W₀'s_levels": "The same sum, on ωB97X-D3(BJ)'s orbitals in that basis, with their binding energies from PySCF's G₀W₀ (density-fitted, by analytic continuation), and with no level moved. Each estimates a band of the photoelectron spectrum, without spin–orbit coupling, though beyond about 20 eV a real band often breaks up into satellites. Levels that DFT puts deeper than 40 eV only keep DFT's energies, and are marked so. A level's make-up is Löwdin's, in the free atoms' orbitals. Each spin has levels of its own, which only roughly stand for the ion's multiplets.", "dipole_and_polarisability": "ωB97M-V without its VV10 term, in PySCF, with all electrons in x2c-TZVPPall and diffuse functions. The polarisability is the electronic part alone, from the dipole in small static fields."}, "checks_against_measurements": ["On 13 measured peak cross sections of main-group molecules (etchants, CO2 and halides of Si, Ga, Ge and Sn), BEB on Hartree–Fock's levels is off by a mean of 1.54 Å² (20.6%), and it misses the limits that were set beforehand (20% in values, 50% in their differences, and 85% of those with the right sign). Its mean signed error is -9.8%, and its largest is 3.71 Å². Its differences between related molecules are 38% off, and 10 of the 11 that are clearly not zero have the right sign. On those 13, BEB on G₀W₀'s levels is off by 22.7%, and misses the limits too. On 7 more (alcohols, oxides of nitrogen and C2H2), which are too few to judge, the two are off by 12.5% and 20.6%, or 16.1% and 19.5% with a rough value for SiMe4.", "The rates, and the cross sections away from the peak, aren't checked.", "On 240 measured photoelectron bands up to 20 eV, of 50 small closed-shell molecules with no metal (matched in order), G₀W₀ is off by a mean of 0.24 eV (1.6%) and at most 1.0 eV, which passes the limit of 3% that was set beforehand. On 58 measured first bands of closed shells, many with heavy atoms, G₀W₀ is off by a mean of 0.15 eV (1.3%) and at most 0.5 eV, which passes the limit of 3% that was set beforehand. Radicals' aren't checked.", "On 16 measured polarisabilities (of hydrides, halides, three metallocenes and OsO4), ωB97M-V is off by a mean of 0.31 Å³ (3.6%), which passes the limit of 6% that was set beforehand, as do its trends. It had no case like this one, so this counts as unchecked."], "vertical_ionisation_energy_eV": {"ωB97M-V": 8.71, "PBE0-D3(BJ)": 8.56, "r²SCAN-D4": 8.46, "B2GP-PLYP-D3(BJ)": 8.73}, "Hartree–Fock_orbitals_[binding_eV,kinetic_eV,electrons]": [[8.9, 17.6, 2, "moved to the ionisation energy"], [11.2, 23.7, 2], [11.6, 24.6, 4], [12.0, 21.3, 2], [12.6, 22.0, 1], [12.6, 27.0, 1], [12.9, 34.8, 1], [13.0, 30.5, 1], [13.5, 32.1, 1], [14.1, 32.7, 2], [14.5, 29.9, 3], [14.9, 30.6, 2], [15.5, 28.7, 3], [15.7, 29.0, 1], [16.4, 20.8, 1], [16.5, 26.8, 2], [17.8, 25.4, 1], [18.4, 27.6, 1], [18.5, 30.9, 3], [19.5, 32.2, 1], [22.2, 35.4, 1], [22.9, 35.1, 1], [24.1, 36.9, 2], [26.6, 38.7, 1], [27.2, 38.7, 1], [28.1, 14.3, 4], [29.1, 36.4, 2], [33.2, 44.3, 1], [35.4, 50.2, 1], [306.6, 435.9, 8], [425.6, 602.0, 2]], "BEB_cross_section_Å²": {"10 eV": 0.335, "12 eV": 1.02, "15 eV": 3.44, "20 eV": 8.48, "30 eV": 15.6, "50 eV": 21.3, "70 eV": 22.3, "100 eV": 21.5, "200 eV": 16.7, "500 eV": 9.63, "1000 eV": 5.79}, "its_peak": {"eV": 70, "Å²": 22.3}, "BEB_rate_coefficient_for_Maxwellian_electrons_m³_per_s": {"kT = 2 eV": {"value": 6.5e-16, "with_the_methods'_highest_and_lowest_ionisation_energies": [6.4e-16, 7.2e-16]}, "kT = 3 eV": {"value": 4.9e-15, "with_the_methods'_highest_and_lowest_ionisation_energies": [4.9e-15, 5.2e-15]}, "kT = 5 eV": {"value": 3.1e-14, "with_the_methods'_highest_and_lowest_ionisation_energies": [3.1e-14, 3.2e-14]}, "kT = 10 eV": {"value": 1.6e-13, "with_the_methods'_highest_and_lowest_ionisation_energies": [1.6e-13, 1.6e-13]}}, "on_G₀W₀'s_levels": {"G₀W₀_levels_[binding_eV,kinetic_eV,electrons,make-up]": [[8.8, 19.9, 2, "36% Cl 3p, 32% Sn 5s"], [10.4, 24.0, 2, "99% Cl 3p"], [10.4, 33.2, 1, "64% Cl 3p, 22% N 2p"], [10.7, 24.7, 3, "90% Cl 3p"], [11.2, 20.9, 1, "85% Cl 3p"], [11.2, 28.3, 2, "62% Cl 3p"], [11.8, 23.1, 2, "75% Cl 3p"], [12.0, 30.5, 1, "36% Cl 3p, 23% N 2p"], [12.3, 32.2, 1, "27% Cl 3p, 24% N 2p"], [13.2, 33.2, 2, "54% C 2p, 31% H 1s"], [13.6, 30.9, 2, "56% C 2p, 38% H 1s"], [13.9, 30.1, 2, "50% C 2p, 38% H 1s"], [14.3, 31.2, 2, "62% C 2p, 25% H 1s"], [14.5, 30.8, 2, "59% C 2p, 26% H 1s"], [14.8, 30.1, 1, "65% C 2p, 27% H 1s"], [15.1, 31.4, 1, "62% C 2p, 23% H 1s"], [15.2, 19.5, 2, "32% Sn 5s, 23% Cl 3p"], [16.7, 27.5, 2, "55% C 2p, 22% H 1s"], [16.9, 30.0, 3, "50% C 2p"], [17.4, 30.0, 1, "50% C 2p, 26% N 2p"], [19.9, 35.4, 1, "29% C 2p, 27% H 1s"], [20.3, 35.5, 1, "28% H 1s, 27% C 2p"], [21.5, 37.8, 2, "36% C 2s, 31% H 1s"], [23.5, 14.3, 4, "88% Cl 3s"], [23.7, 39.8, 2, "45% C 2s, 27% H 1s"], [25.4, 37.5, 2, "56% C 2s, 23% H 1s"], [28.7, 46.1, 1, "39% N 2s, 31% C 2s"], [29.7, 49.1, 1, "46% N 2s, 26% C 2s"], [280.7, 435.5, 8, "99% C 1s", "DFT's"], [394.3, 601.4, 2, "100% N 1s", "DFT's"]], "BEB_cross_section_Å²": {"10 eV": 0.279, "12 eV": 1.48, "15 eV": 4.64, "20 eV": 10.5, "30 eV": 18.6, "50 eV": 24.6, "70 eV": 25.4, "100 eV": 24.2, "200 eV": 18.6, "500 eV": 10.6, "1000 eV": 6.38}, "its_peak": {"eV": 68, "Å²": 25.4}, "BEB_rate_coefficient_for_Maxwellian_electrons_m³_per_s": {"kT = 2 eV": 8.2e-16, "kT = 3 eV": 6.3e-15, "kT = 5 eV": 3.9e-14, "kT = 10 eV": 1.9e-13}, "agreement": "Its first level, at 8.80 eV, is 1% above ωB97M-V's vertical ionisation energy. Its peak is 14% above that on Hartree–Fock's levels, and its rate at kT = 3 eV is 28% above theirs."}, "in_ωB97M-V": {"dipole_moment_D": 6.27, "mean_polarisability_Å³": 19.5}, "atoms_in_ωB97X-D3(BJ)_Å": "Sn 0.000 0.000 0.000; Cl -1.753 0.703 -1.481; Cl -0.522 1.495 1.819; C -3.688 -0.389 1.366; C -2.894 -1.530 0.711; N -1.495 -1.439 1.063; C -1.113 -2.179 2.241; C 0.360 -2.061 2.601; H -3.617 -0.431 2.463; H -3.311 0.584 1.027; H -4.746 -0.483 1.079; H -3.296 -2.509 1.025; H -2.976 -1.436 -0.382; H -1.403 -3.236 2.082; H -1.749 -1.822 3.075; H 1.001 -2.430 1.786; H 0.630 -1.018 2.824; H 0.573 -2.665 3.496", "run_times": ["ωB97X-D3(BJ) relaxations of a neutral species, with its vibrations, and its single points in four functionals and with spin–orbit coupling, and its ions at that structure, its Hartree–Fock orbitals and its dipole in small fields, in PySCF (18 atoms): 2,523 s on 8 vCPUs (AMD EPYC).", "ωB97X-D3(BJ) single points of a neutral and its cation, with the neutral's Hartree–Fock orbitals and G0W0 levels, in PySCF (18 atoms): 271 s on 8 vCPUs (Intel Xeon)."]}